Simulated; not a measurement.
{"formula": "TlTbS2", "space_group": "R-3m", "property": "infrared spectrum", "method": {"name": "r²SCAN+rVV10, from the harmonic vibrations at Γ and the Born charges, with the response to a field in r²SCAN", "program": "our DFT code", "known_error": "In our tests of r²SCAN on 200 measured infrared and Raman lines of 41 crystals, half of the frequencies were within 1.6% and nine in ten within 7%, soft ones worst, but no intensity was compared with a measurement; none of those tests used our PAW files with 4f in the core."}, "notes": ["By symmetry, the optical modes are A1g + Eg, seen in Raman spectra alone; and 2A2u + 2Eu, seen in infrared spectra alone.", "Only a few kinds of bond are examined in naming a mode's motion, so it may also stretch others.", "The lines are at their harmonic, transverse frequencies. Stability away from Γ wasn't calculated. Intensities are areas, averaged over directions and for a mole of the formula as it's written. A relative one has the largest as 100, and is null where symmetry forbids the line. Brackets give the direction of the field that is absorbed. Only the main shares of the kinetic energy are given.", "The values leave out spin–orbit coupling.", "The remaining notes are on the crystal's structure and ground state.", "Tb is calculated as trivalent, with its 4f electrons held in the core, so their moment and levels are left out. Its PAW file is pslibrary's, regenerated with an added f projector that was set by agreement with VASP.", "The gap in r²SCAN+rVV10 is typically 20 to 30% too narrow, by our tests.", "With spin–orbit coupling a gap in r²SCAN+rVV10 is usually too narrow, so it needn't be nearer the real one than the gap without.", "The ground state's values with spin–orbit coupling are our DFT code's without it, plus the changes that VASP finds in r²SCAN, since our DFT code can't add it with our PAW files that hold 4f electrons in the core."], "caution": "The crystal's structure or ground state is in some doubt; see the notes after the results.", "structure": {"cell": {"a": 4.006, "c": 22.365}, "sites": [["Tl", "3a", 0, 0, 0], ["Tb", "3b", 0, 0, 0.5], ["S", "6c", 0, 0, 0.2337]], "relaxed_in": "r²SCAN+rVV10", "starting_structure": "a calculated one from the Materials Project"}, "values": {"infrared_active_lines": 4, "strongest_line_cm-1": 177, "its_intensity_km_per_mol": 1287, "total_intensity_km_per_mol": 1959, "highest_polar_longitudinal_frequency_cm-1": 289, "lines": [{"frequency_cm-1": 45, "symmetry": "Eu (⊥ c)", "relative_intensity": 2, "raman_active": false, "kinetic_energy": "Tl 52%, Tb 38%"}, {"frequency_cm-1": 75, "symmetry": "A2u (∥ c)", "relative_intensity": 14, "raman_active": false, "kinetic_energy": "Tl 51%, S 26%, Tb 24%"}, {"frequency_cm-1": 177, "symmetry": "Eu (⊥ c)", "relative_intensity": 100, "raman_active": false, "kinetic_energy": "S 75%, Tb 24%", "motion": "stretches Tb–S"}, {"frequency_cm-1": 212, "symmetry": "A2u (∥ c)", "relative_intensity": 37, "raman_active": false, "kinetic_energy": "S 59%, Tb 39%", "motion": "stretches Tb–S"}, {"frequency_cm-1": 220, "symmetry": "Eg", "relative_intensity": null, "raman_active": true, "kinetic_energy": "S 100%", "motion": "stretches Tb–S"}, {"frequency_cm-1": 276, "symmetry": "A1g", "relative_intensity": null, "raman_active": true, "kinetic_energy": "S 100%"}]}, "ground_state": {"method": "r²SCAN+rVV10", "program": "our DFT code", "energy_above_hull_meV_per_atom": 0, "magnetic_order_without_4f_moments": "none"}, "notes_on_the_results": {"notes": ["The Born charges, as means over directions and each element's atoms, are 2.15 for Tl, 3.80 for Tb and −2.97 for S. A line's dipole needn't follow from the mean Born charges, since their principal values run from 1.66 to 3.12 for Tl and from 2.91 to 4.24 for Tb.", "The remaining notes are on the crystal's structure and ground state.", "The ground state's band edges weren't searched for again with spin–orbit coupling, so its gap with that may be too wide."]}, "run_times": {"this_property": ["Our DFT code, r²SCAN+rVV10 finite-difference Γ-point phonons with their ground state (4 atoms, 196 k-points): 58 s on 16 vCPUs (Intel Xeon).", "Our DFT code, r²SCAN DFPT permittivity and Born charges with their ground state (4 atoms, 196 k-points, 256-point k-mesh for the field's response in a reduced basis, 1,920-point k-mesh for the sum of the electric susceptibility): 3.1 min on 4 vCPUs (AMD EPYC).", "Together these used 28 vCPU-minutes."]}}